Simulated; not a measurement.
{"material": "amorphous HfZnO₃ on Si", "family": "amorphous insulators on silicon, germanium and other cubic channels", "design": {"channel": "Si", "host": "Hf", "guest": "Zn", "share": 0.5, "nitrogen": 0}, "what": "one periodic stack of amorphous HfZnO₃ and Si(001), with two interfaces", "formula": "Hf25Zn25O91Si88", "method": "A stack is periodic, with two abrupt interfaces on Si(001), and has no native oxide, interlayer, hydrogen or fixed charge. The insulator has just enough extra anions to take the electrons of the faces' cut bonds. The insulator was melted and quenched between the faces by the learned potential PET-MAD, with every mass set to 25 u, under restraints that keep the channel whole, its back bonds free of anions, the anions apart and the film unpolarised. Then r²SCAN relaxed it for up to about eight steps at one k-point, with the channel's inner planes held, and lined up the two sides by the potentials at their atoms. The insulator's edges are medians over 6 cells of the glass alone, which PET-MAD quenched and r²SCAN relaxed. They are from PBE0 with 1/ε∞ of exact exchange, in one snapshot of PET-MAD's zero-point and 300 K vibrations. The channel's edges are HSE06's at r²SCAN's lattice, with the valence edge raised as spin–orbit coupling raises r²SCAN's. The code is our DFT code, but for the channel's lattice and spin–orbit shift and the glass's ε∞, which are VASP's.", "check_against_measurements": {"summary": "This method failed its check, against internal photoemission from one group on 12 channels and photoemission from seven groups on silicon. Between channels, a change in the insulator's conduction edge over the channel's valence edge was 0.68 eV off (root mean square), where 0.5 was allowed and predicting no change gives 0.70. A change of insulator was 0.69 eV off for electrons, against 0.64, and 0.87 for holes, against 0.92. Without silica, both were about twice as far off as predicting no change. Against internal photoemission, the conduction edges of insulators other than silica lay 0.5 eV too low on silicon, on average, and 0.5 eV too high on germanium. Barriers for holes were 0.7 eV too high on average, and Al₂O₃'s and HfO₂'s on silicon 0.9 to 2.3 eV too high. Nine of the alloy channels weren't compared, SiGe among them. The channel's gap, which the barrier for electrons subtracts, is unchecked, as are the density, the permittivity and the bonds.", "properties": {}}, "caveats": ["The potential feels no long-range field, and it sets where the ions near the interface end up, and so the interface's dipole. Melting eight pairs again in r²SCAN moved their mean barriers by up to 0.7 eV, and the standard errors leave that out.", "A stack has a gap if r²SCAN gives it over 0.3 eV at its one k-point. The others are averaged in, and the mean is unsound if they are the majority.", "By our own rule, a cell is partly crystallised if its cations' strongest Bragg peak is over half a perfect crystal's. Glassy ones have 0.15 to 0.4 of it, and some lie between.", "The hybrid's gaps of these glasses can miss those of real films by about 2 eV either way. Silica's is 9.9 eV against a measured 8.9 (Afanas'ev and Stesmans, 2000)."], "against_photoemission": "This very pair wasn't compared. In the check's Al₂Hf₂O₇ on Si, the insulator's conduction edge over the channel's valence edge is 0.76 eV below one group's measured value, and the barrier for holes is 1.77 eV above one group's measured value. In the check's HfO₂ on Si, the insulator's conduction edge over the channel's valence edge is 0.65 eV below the median of 3 series of measurements (whose values span 0.1 eV), and the barrier for holes is 1.12 eV above the median of 6 series of measurements (whose values span 0.6 eV). In the check's Hf₀.₇Si₀.₃O₂ on Si, the insulator's conduction edge over the channel's valence edge is 0.37 eV below the median of 2 series of measurements (whose values span 0.5 eV), and the barrier for holes is 1.20 eV above the median of 2 series of measurements (whose values span 0.6 eV). In the check's Hf₀.₉Si₀.₁O₂ on Si, the insulator's conduction edge over the channel's valence edge is 0.25 eV below one group's measured value, and the barrier for holes is 0.63 eV above one group's measured value. This design may miss by another amount.", "this_stack": {"electron_barrier_ev": 0.673, "hole_barrier_ev": 3.22, "r2scan_gap_at_one_k_point_ev": 1.272}, "mean_of_all_stacks": {"electron_barrier_ev": 0.668, "hole_barrier_ev": 3.225, "percent_with_a_gap": 100.0}, "partly_crystallised": false, "strongest_bragg_peak_of_the_cations": 0.274, "mean_atom_of_the_channel_faces": {"bonds_to_insulator_anions": 2.0, "bonds_to_insulator_cations": 0.0, "bonds_along_the_face": 0.0, "share_with_under_four_bonds": 0.0}, "largest_force_left_ev_angstrom": 0.034, "quench_ps": 15.0, "structure_from_learned_potential": {"lattice_angstrom": [[10.88, 0.0, 0.0], [0.0, 10.88, 0.0], [0.0, 0.0, 31.19]], "sites_fractional": [["Si", 0.0166, 0.026, 0.4368], ["Si", 0.2282, 0.2351, 0.4386], ["Si", 0.0312, 0.5178, 0.4296], ["Si", 0.2328, 0.7309, 0.4371], ["Si", 0.5269, 0.0123, 0.4342], ["Si", 0.7239, 0.2309, 0.4396], ["Si", 0.5115, 0.5274, 0.4362], ["Si", 0.7249, 0.7345, 0.4371], ["Si", 0.1358, 0.3745, 0.3888], ["Si", 0.3771, 0.1264, 0.3964], ["Si", 0.124, 0.8774, 0.3956], ["Si", 0.3765, 0.6332, 0.3909], ["Si", 0.6199, 0.3763, 0.3957], ["Si", 0.8709, 0.1297, 0.3943], ["Si", 0.632, 0.8767, 0.3898], ["Si", 0.8741, 0.6272, 0.3948], ["Si", 0.9989, 0.2511, 0.3491], ["Si", 0.2521, 0.0003, 0.351], ["Si", 0.999, 0.7528, 0.3504], ["Si", 0.2572, 0.5033, 0.3473], ["Si", 0.4977, 0.2517, 0.3505], ["Si", 0.7558, 0.0031, 0.3482], ["Si", 0.5017, 0.7546, 0.3477], ["Si", 0.7499, 0.4981, 0.3508], ["Si", 0.125, 0.125, 0.3052], ["Si", 0.375, 0.375, 0.3052], ["Si", 0.125, 0.625, 0.3052], ["Si", 0.375, 0.875, 0.3052], ["Si", 0.625, 0.125, 0.3052], ["Si", 0.875, 0.375, 0.3052], ["Si", 0.625, 0.625, 0.3052], ["Si", 0.875, 0.875, 0.3052], ["Si", 0.0, 0.0, 0.2616], ["Si", 0.25, 0.25, 0.2616], ["Si", 0.0, 0.5, 0.2616], ["Si", 0.25, 0.75, 0.2616], ["Si", 0.5, 0.0, 0.2616], ["Si", 0.75, 0.25, 0.2616], ["Si", 0.5, 0.5, 0.2616], ["Si", 0.75, 0.75, 0.2616], ["Si", 0.125, 0.375, 0.218], ["Si", 0.375, 0.125, 0.218], ["Si", 0.125, 0.875, 0.218], ["Si", 0.375, 0.625, 0.218], ["Si", 0.625, 0.375, 0.218], ["Si", 0.875, 0.125, 0.218], ["Si", 0.625, 0.875, 0.218], ["Si", 0.875, 0.625, 0.218], ["Si", 0.0, 0.25, 0.1744], ["Si", 0.25, 0.0, 0.1744], ["Si", 0.0, 0.75, 0.1744], ["Si", 0.25, 0.5, 0.1744], ["Si", 0.5, 0.25, 0.1744], ["Si", 0.75, 0.0, 0.1744], ["Si", 0.5, 0.75, 0.1744], ["Si", 0.75, 0.5, 0.1744], ["Si", 0.125, 0.125, 0.1308], ["Si", 0.375, 0.375, 0.1308], ["Si", 0.125, 0.625, 0.1308], ["Si", 0.375, 0.875, 0.1308], ["Si", 0.625, 0.125, 0.1308], ["Si", 0.875, 0.375, 0.1308], ["Si", 0.625, 0.625, 0.1308], ["Si", 0.875, 0.875, 0.1308], ["Si", 1.0, 0.9997, 0.0863], ["Si", 0.2525, 0.2465, 0.0852], ["Si", 0.0025, 0.4953, 0.0893], ["Si", 0.2463, 0.7527, 0.0885], ["Si", 0.5026, 0.9966, 0.0853], ["Si", 0.7444, 0.255, 0.0865], ["Si", 0.4968, 0.5006, 0.0852], ["Si", 0.7464, 0.7524, 0.0862], ["Si", 0.1183, 0.3681, 0.0437], ["Si", 0.3763, 0.1187, 0.0405], ["Si", 0.1295, 0.877, 0.0426], ["Si", 0.3605, 0.6238, 0.0443], ["Si", 0.6192, 0.3778, 0.039], ["Si", 0.8683, 0.1234, 0.0452], ["Si", 0.6236, 0.8695, 0.038], ["Si", 0.8758, 0.6202, 0.0484], ["Si", 0.9695, 0.265, 0.0015], ["Si", 0.2713, 0.9762, 0.9952], ["Si", 0.0167, 0.7264, 0.0063], ["Si", 0.2138, 0.5155, 0.0013], ["Si", 0.5204, 0.2221, 0.9965], ["Si", 0.7355, 0.0214, 0.9973], ["Si", 0.4658, 0.7593, 0.999], ["Si", 0.7746, 0.4874, 0.0004], ["O", 0.2097, 0.0349, 0.9541], ["O", 0.0044, 0.2123, 0.9547], ["Zn", 0.1221, 0.7483, 0.594], ["O", 0.2292, 0.8986, 0.8621], ["Hf", 0.56, 0.9763, 0.6417], ["O", 0.1075, 0.8384, 0.6567], ["O", 0.2719, 0.4526, 0.9583], ["Hf", 0.4976, 0.5199, 0.6904], ["O", 0.881, 0.7244, 0.6991], ["O", 0.1764, 0.3552, 0.6386], ["O", 0.1317, 0.2936, 0.8696], ["O", 0.5905, 0.0824, 0.8712], ["Hf", 0.9096, 0.8317, 0.65], ["O", 0.3927, 0.5069, 0.7975], ["O", 0.4021, 0.3719, 0.6596], ["Hf", 0.2485, 0.7513, 0.6895], ["Hf", 0.3002, 0.4675, 0.6111], ["O", 0.8605, 0.4571, 0.7247], ["Zn", 0.636, 0.6576, 0.9197], ["O", 0.592, 0.6741, 0.857], ["Zn", 0.99, 0.5627, 0.6913], ["Hf", 0.2264, 0.5571, 0.7731], ["Hf", 0.5858, 0.0332, 0.8121], ["O", 0.6425, 0.2974, 0.5623], ["O", 0.7462, 0.2282, 0.7132], ["Zn", 0.9809, 0.7649, 0.754], ["Zn", 0.7627, 0.6051, 0.7325], ["O", 0.7455, 0.5613, 0.5478], ["Zn", 0.5969, 0.8193, 0.7366], ["Zn", 0.0626, 0.0439, 0.5354], ["O", 0.1462, 0.0927, 0.8113], ["Hf", 0.2888, 0.2113, 0.6645], ["Zn", 0.1214, 0.0133, 0.6346], ["O", 0.133, 0.619, 0.4473], ["O", 0.9517, 0.7262, 0.5987], ["O", 0.4639, 0.5679, 0.6226], ["O", 0.4749, 0.713, 0.5393], ["O", 0.5015, 0.6712, 0.958], ["O", 0.9689, 0.9854, 0.4847], ["Zn", 0.391, 0.0132, 0.7311], ["Hf", 0.565, 0.2556, 0.8933], ["Zn", 0.4164, 0.5247, 0.9339], ["O", 0.4521, 0.1333, 0.6449], ["Hf", 0.8317, 0.0721, 0.6105], ["Zn", 0.7577, 0.3991, 0.5291], ["Hf", 0.2293, 0.9212, 0.7988], ["O", 0.9265, 0.2365, 0.8329], ["O", 0.4543, 0.2868, 0.8437], ["O", 0.1094, 0.6477, 0.7255], ["O", 0.1016, 0.2297, 0.548], ["Hf", 0.3848, 0.9081, 0.5262], ["O", 0.9647, 0.4298, 0.5588], ["Hf", 0.4303, 0.3242, 0.7816], ["Hf", 0.9208, 0.6164, 0.9168], ["O", 0.7642, 0.559, 0.9537], ["Hf", 0.295, 0.1789, 0.5482], ["O", 0.6224, 0.6275, 0.4516], ["O", 0.2353, 0.0165, 0.5214], ["O", 0.5906, 0.1971, 0.7802], ["O", 0.9726, 0.197, 0.7596], ["O", 0.3387, 0.5946, 0.7152], ["O", 0.8637, 0.8954, 0.8462], ["O", 0.7553, 0.2963, 0.8956], ["O", 0.5364, 0.3991, 0.7347], ["Hf", 0.1059, 0.2782, 0.8055], ["Zn", 0.6264, 0.1487, 0.5274], ["O", 0.4756, 0.2626, 0.9488], ["O", 0.9965, 0.4355, 0.4711], ["O", 0.8058, 0.9886, 0.953], ["O", 0.5592, 0.9714, 0.708], ["O", 0.4815, 0.9244, 0.4723], ["Zn", 0.0119, 0.0727, 0.7185], ["O", 0.8366, 0.58, 0.8603], ["Hf", 0.5463, 0.2846, 0.6148], ["O", 0.9931, 0.9912, 0.5892], ["O", 0.9234, 0.4854, 0.6423], ["O", 0.2905, 0.7635, 0.4837], ["Zn", 0.0244, 0.3348, 0.608], ["O", 0.4925, 0.9033, 0.5869], ["Hf", 0.7884, 0.2501, 0.7764], ["O", 0.2405, 0.6414, 0.63], ["O", 0.9995, 0.452, 0.9109], ["O", 0.7766, 0.7652, 0.9038], ["Zn", 0.4538, 0.5657, 0.8503], ["Zn", 0.1711, 0.0285, 0.8969], ["Hf", 0.9502, 0.0406, 0.8185], ["O", 0.2955, 0.5783, 0.8839], ["O", 0.6434, 0.4068, 0.6524], ["O", 0.1176, 0.1342, 0.4454], ["O", 0.7675, 0.2793, 0.4854], ["O", 0.3944, 0.1898, 0.7243], ["O", 0.7507, 0.4093, 0.8049], ["Zn", 0.1868, 0.4396, 0.9001], ["Zn", 0.5719, 0.1976, 0.7141], ["O", 0.1639, 0.103, 0.6896], ["Zn", 0.9023, 0.5114, 0.8037], ["O", 0.2306, 0.5071, 0.549], ["O", 0.2532, 0.288, 0.4873], ["O", 0.2146, 0.72, 0.8029], ["O", 0.4072, 0.8214, 0.6603], ["Hf", 0.1031, 0.3954, 0.5202], ["O", 0.071, 0.4721, 0.7985], ["O", 0.7658, 0.0509, 0.5493], ["O", 0.2674, 0.8076, 0.5693], ["O", 0.6423, 0.8571, 0.7947], ["O", 0.922, 0.0082, 0.6703], ["O", 0.4065, 0.9935, 0.7958], ["O", 0.8921, 0.2386, 0.6304], ["O", 0.6625, 0.1344, 0.6291], ["O", 0.7771, 0.0736, 0.7972], ["O", 0.6298, 0.1228, 0.9849], ["O", 0.0325, 0.9235, 0.7726], ["Hf", 0.9083, 0.8959, 0.9123], ["O", 0.9417, 0.7727, 0.9641], ["O", 0.4554, 0.0941, 0.5351], ["O", 0.7498, 0.7899, 0.4854], ["O", 0.627, 0.1153, 0.4553], ["O", 0.44, 0.49, 0.4788], ["O", 0.0301, 0.7434, 0.8908], ["O", 0.1078, 0.6174, 0.9846], ["O", 0.8689, 0.3739, 0.9905], ["Hf", 0.8088, 0.3577, 0.6717], ["Zn", 0.1984, 0.7224, 0.87], ["Zn", 0.3478, 0.6048, 0.5118], ["O", 0.7392, 0.9042, 0.631], ["O", 0.8441, 0.6783, 0.7834], ["Hf", 0.4086, 0.7376, 0.6026], ["Hf", 0.7481, 0.7486, 0.8356], ["Zn", 0.637, 0.6696, 0.5221], ["O", 0.2733, 0.8801, 0.7341], ["Zn", 0.8806, 0.5699, 0.5862], ["O", 0.608, 0.6598, 0.7125], ["O", 0.2451, 0.1188, 0.6073], ["O", 0.5513, 0.4599, 0.8958], ["O", 0.3724, 0.8683, 0.9822], ["Hf", 0.9476, 0.2735, 0.8982], ["O", 0.9923, 0.0555, 0.8855], ["Zn", 0.8124, 0.9357, 0.5086], ["O", 0.3876, 0.3216, 0.5789], ["O", 0.2469, 0.3426, 0.7697], ["Zn", 0.71, 0.4529, 0.864]]}, "structure_after_r2scan": {"lattice_angstrom": [[10.88, 0.0, 0.0], [0.0, 10.88, 0.0], [0.0, 0.0, 31.19]], "sites_fractional": [["Si", 0.0167, 0.029, 0.4369], ["Si", 0.2264, 0.2383, 0.4375], ["Si", 0.0285, 0.5208, 0.4293], ["Si", 0.2301, 0.732, 0.4373], ["Si", 0.5257, 0.0138, 0.4324], ["Si", 0.7229, 0.2324, 0.4382], ["Si", 0.5126, 0.5286, 0.4363], ["Si", 0.7246, 0.7389, 0.4361], ["Si", 0.1335, 0.3779, 0.3885], ["Si", 0.3752, 0.1289, 0.396], ["Si", 0.1227, 0.8789, 0.396], ["Si", 0.375, 0.6338, 0.3918], ["Si", 0.6196, 0.3782, 0.3954], ["Si", 0.8712, 0.1314, 0.3944], ["Si", 0.6302, 0.8779, 0.3886], ["Si", 0.8733, 0.6305, 0.3947], ["Si", 0.9995, 0.2515, 0.3488], ["Si", 0.2515, 0.0007, 0.3508], ["Si", 0.9997, 0.7537, 0.35], ["Si", 0.2575, 0.5041, 0.3472], ["Si", 0.4981, 0.2523, 0.35], ["Si", 0.7564, 0.0039, 0.3478], ["Si", 0.5004, 0.753, 0.3475], ["Si", 0.7503, 0.4995, 0.3505], ["Si", 0.125, 0.125, 0.3052], ["Si", 0.375, 0.375, 0.3052], ["Si", 0.125, 0.625, 0.3052], ["Si", 0.375, 0.875, 0.3052], ["Si", 0.625, 0.125, 0.3052], ["Si", 0.875, 0.375, 0.3052], ["Si", 0.625, 0.625, 0.3052], ["Si", 0.875, 0.875, 0.3052], ["Si", 0.0, 0.0, 0.2616], ["Si", 0.25, 0.25, 0.2616], ["Si", 0.0, 0.5, 0.2616], ["Si", 0.25, 0.75, 0.2616], ["Si", 0.5, 0.0, 0.2616], ["Si", 0.75, 0.25, 0.2616], ["Si", 0.5, 0.5, 0.2616], ["Si", 0.75, 0.75, 0.2616], ["Si", 0.125, 0.375, 0.218], ["Si", 0.375, 0.125, 0.218], ["Si", 0.125, 0.875, 0.218], ["Si", 0.375, 0.625, 0.218], ["Si", 0.625, 0.375, 0.218], ["Si", 0.875, 0.125, 0.218], ["Si", 0.625, 0.875, 0.218], ["Si", 0.875, 0.625, 0.218], ["Si", 0.0, 0.25, 0.1744], ["Si", 0.25, 0.0, 0.1744], ["Si", 0.0, 0.75, 0.1744], ["Si", 0.25, 0.5, 0.1744], ["Si", 0.5, 0.25, 0.1744], ["Si", 0.75, 0.0, 0.1744], ["Si", 0.5, 0.75, 0.1744], ["Si", 0.75, 0.5, 0.1744], ["Si", 0.125, 0.125, 0.1308], ["Si", 0.375, 0.375, 0.1308], ["Si", 0.125, 0.625, 0.1308], ["Si", 0.375, 0.875, 0.1308], ["Si", 0.625, 0.125, 0.1308], ["Si", 0.875, 0.375, 0.1308], ["Si", 0.625, 0.625, 0.1308], ["Si", 0.875, 0.875, 0.1308], ["Si", 0.0012, 0.9986, 0.0869], ["Si", 0.2537, 0.2458, 0.0857], ["Si", 0.0039, 0.4937, 0.0893], ["Si", 0.2481, 0.7507, 0.0888], ["Si", 0.5037, 0.9961, 0.0856], ["Si", 0.7461, 0.254, 0.0865], ["Si", 0.4984, 0.4992, 0.0856], ["Si", 0.7478, 0.7512, 0.0867], ["Si", 0.1206, 0.3656, 0.0435], ["Si", 0.3786, 0.12, 0.041], ["Si", 0.1297, 0.8753, 0.0436], ["Si", 0.3634, 0.6214, 0.0448], ["Si", 0.6207, 0.378, 0.0388], ["Si", 0.8712, 0.1218, 0.0454], ["Si", 0.6244, 0.8675, 0.0387], ["Si", 0.8774, 0.62, 0.0487], ["Si", 0.9715, 0.263, 0.0015], ["Si", 0.2741, 0.9741, 0.9983], ["Si", 0.0198, 0.7241, 0.0071], ["Si", 0.2171, 0.5138, 0.002], ["Si", 0.523, 0.2218, 0.9966], ["Si", 0.7357, 0.0197, 0.9993], ["Si", 0.4676, 0.7577, 0.0], ["Si", 0.7786, 0.486, 0.0013], ["O", 0.2111, 0.0348, 0.9573], ["O", 0.0044, 0.2116, 0.954], ["Zn", 0.1257, 0.7545, 0.5925], ["O", 0.2411, 0.8953, 0.8622], ["Hf", 0.5616, 0.9806, 0.64], ["O", 0.1129, 0.8481, 0.656], ["O", 0.2752, 0.4525, 0.9585], ["Hf", 0.5041, 0.5262, 0.6891], ["O", 0.8889, 0.7374, 0.6975], ["O", 0.1802, 0.3632, 0.6379], ["O", 0.1343, 0.2974, 0.8676], ["O", 0.5998, 0.085, 0.8701], ["Hf", 0.915, 0.8441, 0.6479], ["O", 0.398, 0.5072, 0.7968], ["O", 0.4064, 0.3787, 0.6589], ["Hf", 0.2533, 0.7578, 0.6885], ["Hf", 0.3036, 0.4738, 0.6097], ["O", 0.8656, 0.4745, 0.7223], ["Zn", 0.6394, 0.6512, 0.9202], ["O", 0.5959, 0.6727, 0.8565], ["Zn", 0.9955, 0.5745, 0.6885], ["Hf", 0.2352, 0.5583, 0.7715], ["Hf", 0.5935, 0.0344, 0.8113], ["O", 0.6548, 0.3005, 0.5645], ["O", 0.7592, 0.2378, 0.7128], ["Zn", 0.9864, 0.764, 0.7533], ["Zn", 0.7664, 0.6207, 0.7293], ["O", 0.7453, 0.5654, 0.5468], ["Zn", 0.5994, 0.8278, 0.7359], ["Zn", 0.0646, 0.0508, 0.5348], ["O", 0.1488, 0.0928, 0.8083], ["Hf", 0.2957, 0.218, 0.662], ["Zn", 0.1287, 0.0197, 0.6326], ["O", 0.1313, 0.6191, 0.4493], ["O", 0.956, 0.7333, 0.5977], ["O", 0.4662, 0.5743, 0.6213], ["O", 0.4754, 0.7179, 0.5385], ["O", 0.5042, 0.6719, 0.9582], ["O", 0.9692, 0.9898, 0.4853], ["Zn", 0.39, 0.0218, 0.7314], ["Hf", 0.5741, 0.2575, 0.8929], ["Zn", 0.4182, 0.5273, 0.9339], ["O", 0.4531, 0.1346, 0.6402], ["Hf", 0.8317, 0.0842, 0.6091], ["Zn", 0.7695, 0.4024, 0.5289], ["Hf", 0.2345, 0.9213, 0.7994], ["O", 0.9341, 0.2265, 0.8314], ["O", 0.4728, 0.2932, 0.8415], ["O", 0.1157, 0.6545, 0.724], ["O", 0.1037, 0.2388, 0.5476], ["Hf", 0.3876, 0.9152, 0.5252], ["O", 0.9614, 0.4332, 0.5567], ["Hf", 0.4427, 0.3259, 0.7787], ["Hf", 0.9248, 0.6149, 0.9164], ["O", 0.7703, 0.557, 0.9545], ["Hf", 0.2997, 0.188, 0.5459], ["O", 0.6233, 0.6307, 0.4511], ["O", 0.2385, 0.0243, 0.5213], ["O", 0.6011, 0.1957, 0.7779], ["O", 0.9813, 0.2276, 0.7546], ["O", 0.3443, 0.6007, 0.7141], ["O", 0.8516, 0.9007, 0.8497], ["O", 0.763, 0.2974, 0.8942], ["O", 0.5443, 0.4123, 0.7347], ["Hf", 0.1127, 0.2791, 0.8029], ["Zn", 0.631, 0.1609, 0.5243], ["O", 0.481, 0.2602, 0.9481], ["O", 0.99, 0.4378, 0.4705], ["O", 0.8055, 0.9852, 0.9549], ["O", 0.5641, 0.9818, 0.7072], ["O", 0.482, 0.9273, 0.4712], ["Zn", 0.004, 0.1222, 0.7082], ["O", 0.8446, 0.5797, 0.8588], ["Hf", 0.552, 0.291, 0.6146], ["O", 0.9936, 0.9992, 0.5893], ["O", 0.9291, 0.4942, 0.6402], ["O", 0.2885, 0.7678, 0.4838], ["Zn", 0.0287, 0.3426, 0.6061], ["O", 0.4986, 0.9085, 0.5849], ["Hf", 0.7982, 0.2487, 0.7767], ["O", 0.2449, 0.6492, 0.6291], ["O", 0.0034, 0.4502, 0.9113], ["O", 0.7802, 0.7578, 0.9046], ["Zn", 0.4589, 0.5628, 0.8499], ["Zn", 0.1791, 0.0106, 0.9009], ["Hf", 0.9559, 0.0311, 0.8209], ["O", 0.3005, 0.5759, 0.8838], ["O", 0.6475, 0.4172, 0.6517], ["O", 0.1169, 0.1377, 0.4466], ["O", 0.7576, 0.278, 0.486], ["O", 0.4089, 0.1948, 0.7211], ["O", 0.76, 0.4074, 0.8042], ["Zn", 0.1909, 0.4387, 0.9003], ["Zn", 0.5916, 0.1743, 0.7128], ["O", 0.1692, 0.1136, 0.6883], ["Zn", 0.9077, 0.514, 0.8], ["O", 0.2303, 0.5115, 0.5485], ["O", 0.2531, 0.2938, 0.4863], ["O", 0.2274, 0.7174, 0.8024], ["O", 0.414, 0.83, 0.6591], ["Hf", 0.1029, 0.4022, 0.5182], ["O", 0.0778, 0.4739, 0.796], ["O", 0.7658, 0.0583, 0.5488], ["O", 0.2707, 0.818, 0.5697], ["O", 0.644, 0.8572, 0.7945], ["O", 0.9227, 0.0199, 0.669], ["O", 0.4131, 0.0009, 0.7953], ["O", 0.8988, 0.2477, 0.6314], ["O", 0.6674, 0.1438, 0.634], ["O", 0.789, 0.0688, 0.7941], ["O", 0.6327, 0.1224, 0.9858], ["O", 0.0417, 0.9032, 0.7831], ["Hf", 0.9068, 0.8936, 0.9141], ["O", 0.9474, 0.7709, 0.9642], ["O", 0.4597, 0.1026, 0.5336], ["O", 0.7505, 0.7947, 0.4845], ["O", 0.6272, 0.1155, 0.4529], ["O", 0.4477, 0.4923, 0.4806], ["O", 0.0335, 0.7438, 0.8904], ["O", 0.1117, 0.616, 0.9857], ["O", 0.8715, 0.3721, 0.9913], ["Hf", 0.8127, 0.3704, 0.6713], ["Zn", 0.2012, 0.7188, 0.8684], ["Zn", 0.3494, 0.6095, 0.5101], ["O", 0.7432, 0.9141, 0.6294], ["O", 0.8447, 0.6812, 0.7825], ["Hf", 0.4126, 0.7443, 0.6011], ["Hf", 0.7505, 0.7471, 0.8357], ["Zn", 0.6359, 0.6699, 0.5195], ["O", 0.2794, 0.8834, 0.7342], ["Zn", 0.882, 0.5787, 0.5842], ["O", 0.6109, 0.6713, 0.7095], ["O", 0.2455, 0.1287, 0.6052], ["O", 0.5594, 0.4623, 0.8972], ["O", 0.3733, 0.8663, 0.9836], ["Hf", 0.9559, 0.2728, 0.8969], ["O", 0.0024, 0.0456, 0.8864], ["Zn", 0.8103, 0.9415, 0.5077], ["O", 0.3928, 0.3278, 0.5784], ["O", 0.2573, 0.3401, 0.7687], ["Zn", 0.7163, 0.4542, 0.8627]]}, "definitions": "The barrier for holes is the channel's valence edge less the insulator's, and that for electrons is the insulator's conduction edge less the channel's. By our own rule, the glass's valence edge passes over one filled level for every 20 anions, which in oxides usually puts it 0.2 to 0.7 eV under the highest, and with nitrogen can put it further. Its conduction edge passes over up to as many empty levels that are spread over fewer than ten atoms.", "run_times": ["r²SCAN and HSE06 on the channel's crystal in our DFT code (8 atoms): 26 s on 16 vCPUs (Intel Xeon).", "melt, quench and vibrations of the glass with PET-MAD, 6 runs (115 atoms): 2,592 to 3,859 s each on 4 vCPUs (AMD EPYC).", "r²SCAN relaxation of the glass in our DFT code, 6 runs (115 atoms): 152 to 586 s each on 16 vCPUs (AMD EPYC, Intel Xeon).", "levels of the glass in our DFT code, once with HSE06 and twice with dielectric-dependent PBE0, 6 runs (115 atoms): 566 to 1,072 s each on 16 vCPUs (AMD EPYC, Intel Xeon).", "melt and quench of the insulator on the channel with PET-MAD, 10 runs (229 atoms): 698 to 1,132 s each on 16 vCPUs (AMD EPYC, Intel Xeon).", "r²SCAN relaxation of the stack in our DFT code, 10 runs (229 atoms): 133 to 486 s each on 16 vCPUs (AMD EPYC, Intel Xeon)."]}